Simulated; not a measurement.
{"formula": "BaIn2Ga4", "space_group": "Immm", "property": "plasma frequency and Fermi velocity", "method": {"name": "r²SCAN", "program": "The DFT code and BoltzTraP2 26.3.1", "known_error": "In our tests on 28 metals, its plasma frequencies missed the measured ones by 13% in the median and were mostly too high, most of all in the magnets Fe and FeSn, at 1.7 and 2.6 times the measured."}, "notes": ["BoltzTraP2 interpolated the bands from 486 irreducible k-points. The sums over the Fermi surface are at 300 K, without spin–orbit coupling. The plasma frequency is Drude's, unscreened. All electrons are taken to have one mean free path λ, which isn't calculated. Correlations that make electrons heavier are left out."], "values": {"plasma_frequency_eV": 4.71, "rms_fermi_velocity_1e5_m_per_s": 7.59, "resistivity_times_mean_free_path_1e-16_ohm_m2": 17.9, "lowest_plasma_frequency_eV": 3.27, "highest_plasma_frequency_eV": 5.38, "resistivity_times_mean_free_path_along_best_axis_1e-16_ohm_m2": 14.0, "resistivity_times_mean_free_path_along_worst_axis_1e-16_ohm_m2": 34.8}, "structure": {"cell": {"a": 4.427, "b": 4.662, "c": 16.507}, "sites": [["Ba", "2a", 0, 0, 0], ["In", "4j", 0.5, 0, 0.1793], ["Ga", "4i", 0, 0, 0.4207], ["Ga", "4j", 0.5, 0, 0.3399]], "relaxed_in": "r²SCAN", "starting_structure": "a calculated one from the Alexandria database"}, "ground_state": {"method": "r²SCAN", "program": "dft", "energy_above_hull_meV_per_atom": 41, "magnetic_order": "none"}, "notes_on_the_results": {"notes": ["The plasma frequency is 5.38 eV along b, 5.19 along a and 3.27 along c, with a root mean square of 4.71. On their own k-mesh, these sums have 0.36 states per eV and atom at the Fermi level.", "The resistivity times λ is 14.0 × 10⁻¹⁶ Ω m² along b, 14.9 along a and 34.8 along c, with a harmonic mean of 17.9."]}, "run_times": {"this_property": ["r²SCAN single point with band energies (7 atoms, 243 k-points, bands at 73 k-points): 17 s on 4 vCPUs (AMD EPYC).", "r²SCAN single point with band energies, 4 runs (7 atoms, 243 k-points): from 7 s to 9 s (both of those: bands at 320 k-points) on 16 vCPUs (AMD EPYC), summing to 33 s.", "BoltzTraP2, band interpolation and Boltzmann transport, 3 runs (7 atoms, 3 bands): from 6 s (73 irreducible k-points) to 9 s (486 irreducible k-points) on 4 vCPUs (AMD EPYC), summing to 22 s.", "Together these used 11 vCPU-minutes."]}}